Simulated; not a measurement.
{"formula": "CaAuZn2Al", "space_group": "Imm2", "property": "Bader charges", "method": {"name": "r²SCAN, with Bader's analysis of the density", "program": "our DFT code", "known_error": "In our tests on over 100 crystals, our DFT code's and VASP's mean charges of an element differed by 0.01 e in the median, and by about 0.3 e at most, in perchlorates, where our DFT code's match a calculation with all the electrons."}, "notes": ["Sites are numbered by element in the order of the structure's list, and are given only where an element's atoms differ by 0.05 e or more.", "A Bader charge is not an oxidation state: in a salt it's usually smaller, and in an alloy it also counts how the atoms share the space.", "Our own script averages the atoms' charges, and gives any maximum of the density on a bond between two like atoms of a non-metal or metalloid to those atoms.", "Electrons between the atoms, as in an electride, count as an atom's unless the density has a maximum there.", "The values leave out spin–orbit coupling."], "structure": {"cell": {"a": 4.111, "b": 4.186, "c": 11.274}, "sites": [["Ca", "2a", 0, 0, 0], ["Au", "2a", 0, 0, 0.3868], ["Zn", "2a", 0, 0, 0.6135], ["Zn", "2b", 0, 0.5, 0.2436], ["Al", "2b", 0, 0.5, 0.7487]], "relaxed_in": "r²SCAN", "starting_structure": "a calculated one from the Alexandria database"}, "values": {"mean_charges_e": {"Ca": 1.43, "Au": -1.81, "Zn": -0.39, "Al": 1.17}, "charges_of_unlike_sites_e": {"Zn1": -0.75, "Zn2": -0.04}, "mean_basin_volumes_Å3": {"Ca": 14.2, "Au": 31.3, "Zn": 19.4, "Al": 12.6}}, "ground_state": {"method": "r²SCAN", "program": "our DFT code", "energy_above_hull_meV_per_atom": 48, "magnetic_order": "none"}, "run_times": {"this_property": ["Our DFT code, r²SCAN single point with Bader charges (5 atoms, 864 k-points): 25 s on 4 vCPUs (AMD EPYC)."]}}